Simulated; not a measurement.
{"formula": "Li12UN6", "space_group": "R-3", "property": "orbital make-up of the electronic states", "method": {"name": "r²SCAN, with Löwdin's projections of the states", "program": "our DFT code", "known_error": "In our tests on 61 crystals, our DFT code and VASP agreed within 0.05 eV on a centre and 1 point on a share nine times in ten, but another choice of orbitals often changes a share by 10 to 60% of itself, and typically moves a centre by 0.1 eV, or by 0.3 for an early metal's d and 0.7 for a metal's p."}, "notes": ["Our DFT code projects the states on free atoms' orbitals, made orthogonal by Löwdin's method, and our own script averages over energy, so counts and shares are approximate.", "A shell's centre is the mean energy of the middle 80% of its filled states, over all its element's atoms, and its marks are the means around their 10% and 90% points. Its count includes its share of the bonds, so a formally empty shell has one too.", "What a shell has below the lowest energy that is counted, as in the 2s bands of N, O and F, is left out, so its count can be short.", "Energies are from the valence-band top, and states are counted down to −12 eV. A shell may have gaps between its marks, so its centre is a mean and needn't be a level. Weight in a distant band can pull a mark far out, and the centre too.", "In reality the 5f states of U are much changed by spin–orbit coupling and by correlation, which are left out, so their figures are only a rough guide.", "The shares of the highest filled and the lowest empty state are means over any states that are degenerate with them. Those within 0.3 eV can differ, since a flatter band nearby can outweigh that state.", "The rest of the states lies in shells that aren't named, such as most elements' outer s, or in no orbital, as between the atoms. Most metals' empty p shells aren't projected on, so their neighbours' counts and shares take in part of that weight.", "The d shell of U is wide enough to take in part of the neighbours' states, so its weight in the filled states can be too high.", "The remaining notes are on the crystal's structure and ground state.", "In our tests against measurement, r²SCAN bound U₂N₃ too strongly, by 0.12 to 0.15 eV per atom, though it had UN's formation energy right.", "The gap in r²SCAN is typically 20 to 30% too narrow, by our tests.", "With spin–orbit coupling a gap in r²SCAN is usually too narrow, so it needn't be nearer the real one than the gap without."], "structure": {"cell": {"a": 11.184, "c": 5.555}, "sites": [["Li", "18f", 0.0344, 0.1781, 0.3926], ["Li", "18f", 0.0437, 0.5786, 0.6564], ["U", "3a", 0, 0, 0], ["N", "18f", 0.033, 0.1765, 0.7673]], "relaxed_in": "r²SCAN", "starting_structure": "a guess, made by putting other elements into another crystal's structure, and relaxing or resizing it with learned potentials"}, "values": {"filled_shells": {"U 6d": {"electrons_per_atom": 2.2, "centre_eV": -2.58, "lower_mark_eV": -3.0, "upper_mark_eV": -1.8}, "U 5f": {"electrons_per_atom": 2.7, "centre_eV": -1.06, "lower_mark_eV": -3.0, "upper_mark_eV": -0.3}, "N 2p": {"electrons_per_atom": 4.5, "centre_eV": -1.42, "lower_mark_eV": -2.7, "upper_mark_eV": -0.3}}, "shares_within_0.3_eV_of_the_valence_band_top_percent": {"N 2p": 77, "U 5f": 13, "the rest": 10}, "shares_within_0.3_eV_of_the_conduction_band_bottom_percent": {"U 5f": 87, "N 2p": 3, "the rest": 11}, "shares_of_the_highest_filled_state_percent": {"N 2p": 81, "U 5f": 10, "the rest": 9}, "shares_of_the_lowest_empty_state_percent": {"U 5f": 75, "N 2p": 5, "the rest": 20}}, "ground_state": {"method": "r²SCAN", "program": "our DFT code", "energy_above_hull_meV_per_atom": 0, "magnetic_order": "none"}, "run_times": {"this_property": ["Our DFT code, r²SCAN single point with density of states (19 atoms, 5×5×5 k-mesh, 12×12×12 k-mesh for the density of states): 18 s on 16 vCPUs (AMD EPYC)."]}}